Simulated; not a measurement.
{"formula": "C6H12CaO14P2", "space_group": "P-1", "property": "Bader charges", "method": {"name": "r²SCAN+rVV10, with Bader's analysis of the density", "program": "our DFT code", "known_error": "In our tests on over 100 crystals, our DFT code's and VASP's mean charges of an element differed by 0.01 e in the median, and by about 0.3 e at most, in perchlorates, where our DFT code's match a calculation with all the electrons."}, "notes": ["Sites are numbered by element in the order of the structure's list, and are given only where an element's atoms differ by 0.05 e or more.", "A Bader charge is not an oxidation state: in a salt it's usually smaller, and in an alloy it also counts how the atoms share the space.", "Our own script averages the atoms' charges, and gives any maximum of the density on a bond between two like atoms of a non-metal or metalloid to those atoms.", "The remaining notes are on the crystal's structure and ground state.", "The gap in r²SCAN+rVV10 is typically 20 to 30% too narrow, by our tests."], "structure": {"cell": {"a": 5.369, "b": 5.566, "c": 11.431, "alpha": 82.79, "beta": 86.62, "gamma": 85.11}, "sites": [["Ca", "1a", 0, 0, 0], ["H", "2i", 0.0229, 0.0551, 0.6044], ["H", "2i", 0.2432, 0.0128, 0.2893], ["H", "2i", 0.2581, 0.185, 0.7655], ["H", "2i", 0.4061, 0.802, 0.8154], ["H", "2i", 0.4495, 0.1596, 0.866], ["H", "2i", 0.4918, 0.7077, 0.4874], ["C", "2i", 0.0042, 0.6893, 0.6681], ["C", "2i", 0.0787, 0.077, 0.339], ["C", "2i", 0.2285, 0.6035, 0.5985], ["P", "2i", 0.2791, 0.4672, 0.1462], ["O", "2i", 0.0987, 0.5001, 0.2642], ["O", "2i", 0.1769, 0.2907, 0.0784], ["O", "2i", 0.2978, 0.7259, 0.0924], ["O", "2i", 0.2903, 0.3841, 0.5988], ["O", "2i", 0.3079, 0.0821, 0.837], ["O", "2i", 0.3481, 0.776, 0.5378], ["O", "2i", 0.4587, 0.6294, 0.8049]], "relaxed_in": "r²SCAN+rVV10", "starting_structure": "a measured one from the Crystallography Open Database"}, "values": {"mean_charges_e": {"Ca": 1.68, "H": 0.47, "C": 0.73, "P": 3.87, "O": -1.39}, "charges_of_unlike_sites_e": {"H1": 0.13, "H2": 0.09, "H3": 0.63, "H4": 0.66, "H5": 0.65, "H6": 0.66, "C1": 0.48, "C2": 0.02, "C3": 1.69, "O1": -1.39, "O2": -1.56, "O3": -1.55, "O4": -1.25, "O5": -1.27, "O6": -1.23, "O7": -1.47}, "mean_basin_volumes_Å3": {"Ca": 12.0, "H": 2.9, "C": 8.5, "P": 2.9, "O": 16.7}}, "ground_state": {"method": "r²SCAN+rVV10", "program": "our DFT code", "energy_above_hull_meV_per_atom": 133, "magnetic_order": "none"}, "notes_on_the_results": {"notes": ["The remaining notes are on the crystal's structure and ground state.", "Its volume ends 7% smaller than in the measured structure from which it began. The calculation leaves out thermal and zero-point expansion."]}, "run_times": {"this_property": ["Our DFT code, r²SCAN+rVV10 single point with Bader charges (35 atoms, 128 k-points): 26 s on 16 vCPUs (AMD EPYC)."]}}